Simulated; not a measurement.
{"property": "formation energy and charge levels of a defect in a 2D semiconductor or insulator", "host": "monolayer HfS₂ (1T)", "formula": "HfS2", "defect": "an adatom of Al", "symbol": "Al_ad", "series": ["Adatoms on monolayer HfS₂, with what is put in changing", "Monolayers with Al as an adatom, with the host changing"], "method": "Plane-wave PAW DFT in our DFT code, on a free-standing monolayer that repeats only in its plane, with no symmetry and no vibrations. r²SCAN+rVV10 made 83 rough relaxations in a cell of 36 sites at one k-point, from different sites, remade bonds, random moves and net spins, and from the lowest neutral shapes among 120 relaxations in the learned potential PET-MAD and in another. r²SCAN+rVV10 relaxed the lowest few at each charge in the main cell of 108 sites at Γ, and HSE06, which has no dispersion here, relaxed the lowest few of those, and each charge's shape at the next. r²SCAN+rVV10 also tried HSE06's lowest. rev-vdW-DF2 relaxed only r²SCAN+rVV10's lowest, or failing that HSE06's. Each of these three functionals has its own lattice, which is held. Forces were brought under 0.025 eV/Å. The charges from −2 to +2 were tried. The screened hybrid is a single point on HSE06's structure. It is r²SCAN with a share of exact exchange that follows the sheet's calculated screening, from 10% at short range to 100% at long range. Spin–orbit coupling is only in the values that name it, which are single points with any moment along the normal. Each listed charge's lowest state in the main cell was tested by our DFT code's search for lower electronic states. A charged cell is corrected to a lone defect by our own form of the dielectric-slab correction (after Komsa and others, Phys. Rev. X 4, 031044), with r²SCAN+rVV10's static polarisabilities and the far atoms' potentials. The large cell has 192 sites.", "lab_check_and_known_error": "This kind missed its lab check for levels, sites and ionisation energies, and passed it for the type of doping. The levels were measured by tunnelling in Mo and W dichalcogenides on substrates, while these sheets are free, and are themselves uncertain by 0.1 to 0.35 eV. With spin–orbit shifts added, HSE06's one-electron levels missed 21 measured depths by 0.30 eV on average (14% of the gap, against a mark of 10%), mostly by being shallower, and ordered 87% of clearly different pairs rightly. Its charge transition levels missed 12 by 0.29 eV (15%), the screened hybrid's by 0.27 (14%), and both ordered only 55% rightly. HSE06 had the measured type of doping in 24 of 26 cases, and the site, shape or spin in 10 of 14, some of them measured on thicker crystals, and two hosts' ionisation energies missed by 3% on average. Before doubtful measurements were set aside those were 25 of 29, 10 of 15 and, for three hosts, 6%. No formation energy was checked against a measurement. In r²SCAN+rVV10, and mostly in Mo and W dichalcogenides, a cell about twice as large moved formation energies and levels by 0.02 eV on average (under 1% of the mean energy or gap), though a shallow carrier's can move by 0.2. In that functional VASP repeated 49 formation energies to 0.02 eV on average (0.7% of their mean size), and 99 levels to under 0.01 eV (0.3% of the gap). In 59 cases from across this kind, a search with three times the starts found an HSE06 state that was over 0.1 eV lower (4% of a typical gap) at 10 of 195 charges, by up to 0.85 eV, though at none in a Mo or W dichalcogenide.", "definitions": "A defect counts as named while its guests stay near their sites and no other atom leaves its own by most of a bond. Other defects of the same atoms, such as swaps, weren't searched in full. Charge transition levels are thermodynamic, between the lowest shapes and spins found at each charge, and include the weakly screened energy of charging a sheet in vacuum. Of the band gaps, only the screened hybrid's and G₀W₀'s have that energy too, so a level just beyond another method's edge (a negative depth) can be inside a free sheet's gap. The screened hybrid's depths can be a few tenths of an eV too large, as its gap is mostly wider than G₀W₀'s and lacks spin–orbit coupling. A substrate or a dielectric would narrow the gap, and make donors and acceptors shallower. A carrier spreads over the cell if its mean weight on the outer half of the atoms is over 60% of that on all. A charge that is only such a carrier isn't counted, and a method that doesn't hold a charge has no value for its levels. A defect that is positive at mid-gap acts as a donor, and one that is negative as an acceptor, while a neutral one may still be a deep trap. There two charges are given where a level lies within 0.1 eV, and a neutral defect's spread carrier counts as given up. The screening length is 2π times the in-plane polarisability. One-electron levels are Kohn–Sham eigenvalues above that method's valence band, aligned by the far atoms with no charge correction. They're among the ten bands on either side of the last filled one, less those that spread over the cell. Without spin or spin–orbit coupling each holds two electrons. HSE06's solid reservoirs have r²SCAN+rVV10's cells, which are scaled to its own minimum unless they hold layers, chains or molecules. In a limit that is rich in one of the host's elements, the monolayer sets the other's, and no further compound is considered. A method in which the monolayer is unstable against its elements has no such limits. Heights count from the bent sheet, and nearest atoms are in Å from the defect's middle, with z along the normal. Moments are Hirshfeld's. A small v is a vacancy.", "notes": ["At the charge -1, HSE06 didn't hold a further electron at the defect.", "At the charge -2, r²SCAN+rVV10 didn't hold a further electron at the defect.", "The charge +3 wasn't tried, and may be stable too."], "host_values": {"lattice_constants_Å": {"HSE06": [3.649], "r²SCAN+rVV10": [3.633], "rev-vdW-DF2": [3.629]}, "bonds_in_HSE06_Å": {"Hf–S": [2.55]}, "band_gap_eV": {"HSE06": 2.18, "screened hybrid": 3.05, "r²SCAN+rVV10": 1.63, "rev-vdW-DF2": 1.22, "r²SCAN+rVV10 with spin–orbit coupling": 1.56, "G₀W₀ from r²SCAN, on HSE06's structure": 3.04}, "valence_band_from_the_vacuum_eV": {"HSE06": -7.06, "screened hybrid": -7.5, "r²SCAN+rVV10": -6.71, "rev-vdW-DF2": -6.52, "r²SCAN+rVV10 with spin–orbit coupling": -6.64}, "static_screening_length_in_r²SCAN+rVV10_Å": 101.8, "carriers_trapped_by_the_perfect_sheet": {"about": "In the same cells and methods, the sheet with no defect was searched for a pair of holes or of electrons that traps itself, from joined atoms and broken bonds, and in HSE06 for a single carrier, from a few distortions. A positive depth means that they are lower trapped than in the band, and a negative one that the state is metastable. No barrier to trapping was calculated, and none of this was checked against a measurement.", "states": [{"carriers": "two holes", "structure_in_HSE06": "Of the host's atoms, these have drawn together: S–S from 3.65 to 2.09 Å. Of the host's atoms, these have drawn apart: Hf–S from 2.55 to 3.66 Å (×2). The sheet bends by 0.2 Å across the cell.", "transition": "(+2/0)", "above_the_valence_band_eV": {"HSE06": -0.27, "screened hybrid": 0.06, "r²SCAN+rVV10": -0.7}}]}, "formation_energy_eV_per_formula_unit": {"HSE06": -5.32, "r²SCAN+rVV10": -5.21, "rev-vdW-DF2": -4.72}}, "formation_energy_when_neutral_eV": {"caution": "Some of these results are doubtful; see the notes after them.", "from fcc Al": {"HSE06": 1.38, "r²SCAN+rVV10": 1.36, "rev-vdW-DF2": 0.82, "r²SCAN+rVV10 in the large cell": 1.39}, "notes_on_the_results": {"caution": ["A carrier spreads over the cell, so this value depends on the cell's size. In r²SCAN+rVV10 it moves by +0.07 eV from Γ to the zone's boundary."]}}, "energy_released_as_the_free_neutral_atom_joins_the_sheet_eV": {"HSE06": 2.05, "r²SCAN+rVV10": 2.38, "rev-vdW-DF2": 2.53, "r²SCAN+rVV10 in the large cell": 2.35}, "charge_with_the_Fermi_level_at_mid_gap": {"HSE06": "+1", "screened hybrid": "+1", "r²SCAN+rVV10": "+1", "rev-vdW-DF2": "+1"}, "charges_stable_within_the_gap": {"HSE06": [2, 1, 0], "screened hybrid": [2, 1, 0]}, "charge_transition_levels": [{"transition": "(+2/+1)", "from_the_vacuum_eV": {"HSE06": -6.25, "screened hybrid": -6.12, "r²SCAN+rVV10": -6.1, "rev-vdW-DF2": -6.45, "r²SCAN+rVV10 with spin–orbit coupling": -6.1, "r²SCAN+rVV10 in the large cell": -6.11}, "above_the_valence_band_eV": {"HSE06": 0.81, "screened hybrid": 1.38, "r²SCAN+rVV10": 0.61, "rev-vdW-DF2": 0.07, "r²SCAN+rVV10 with spin–orbit coupling": 0.54, "r²SCAN+rVV10 in the large cell": 0.6}, "below_the_conduction_band_eV": {"HSE06": 1.37, "screened hybrid": 1.68, "r²SCAN+rVV10": 1.01, "rev-vdW-DF2": 1.15, "r²SCAN+rVV10 with spin–orbit coupling": 1.02, "r²SCAN+rVV10 in the large cell": 1.03}}, {"transition": "(+1/0)", "caution": "Some of these results are doubtful; see the notes after them.", "from_the_vacuum_eV": {"HSE06": -5.16, "screened hybrid": -5.14, "r²SCAN+rVV10": -5.33, "rev-vdW-DF2": -5.53, "r²SCAN+rVV10 with spin–orbit coupling": -5.32, "r²SCAN+rVV10 in the large cell": -5.3}, "above_the_valence_band_eV": {"HSE06": 1.9, "screened hybrid": 2.36, "r²SCAN+rVV10": 1.38, "rev-vdW-DF2": 0.99, "r²SCAN+rVV10 with spin–orbit coupling": 1.32, "r²SCAN+rVV10 in the large cell": 1.41}, "below_the_conduction_band_eV": {"HSE06": 0.29, "screened hybrid": 0.7, "r²SCAN+rVV10": 0.25, "rev-vdW-DF2": 0.23, "r²SCAN+rVV10 with spin–orbit coupling": 0.24, "r²SCAN+rVV10 in the large cell": 0.22}, "notes_on_the_results": {"caution": ["A carrier spreads over the cell, so this is a shallow, band-like level whose depth is mostly set by the cell's size, above all in the screened hybrid. In r²SCAN+rVV10 it moves by +0.06 eV from Γ to the zone's boundary."]}}], "agreement_of_the_methods": "HSE06, r²SCAN+rVV10 and rev-vdW-DF2 agree on the sign of the formation energy from the elements, and span 0.56 eV, or 41% of the largest. HSE06, screened hybrid, r²SCAN+rVV10 and rev-vdW-DF2 agree on its charge at mid-gap. From the vacuum, the 4 functionals' (+2/+1) levels span 0.35 eV, or 16% of HSE06's gap. From the vacuum, the 4 functionals' (+1/0) levels span 0.39 eV, or 18% of HSE06's gap.", "states": [{"charge": 2, "method": "HSE06", "net_spin_μB": 1, "structure": "One Al lies 1.18 Å beyond the sheet's outer plane of atoms, in line with a site of S on the sheet's far side along the normal, with 3 S at 2.32 Å and 3 Hf at 3.52 Å. The sheet bends by 0.2 Å across the cell.", "largest_moments_μB": ["Al 0.63", "S 0.07", "S 0.07", "S 0.07"], "Bader_charges_e": ["Al +1.70"], "one_electron_levels_in_the_gap_eV": {"HSE06": ["0.59: up, filled, 52% on Al, 41% on S, 7% on Hf", "2.11: down, empty, 47% on Hf, 42% on S, 12% on Al"], "r²SCAN+rVV10 with spin–orbit coupling": ["0.40: filled"]}, "charge_correction_eV": 2.02, "nearest_atoms": ["Al 0.00 0.00 2.47", "S 1.75 1.01 1.32", "S 0.00 -2.02 1.32", "S -1.75 1.01 1.32", "Hf 1.88 -1.09 -0.29", "Hf -1.88 -1.09 -0.29", "Hf 0.00 2.17 -0.29"], "next_states_found": [{"higher_by_eV": {"HSE06": 0.03}, "net_spin_μB": 1, "structure": "One Al lies 1.24 Å beyond the sheet's outer plane of atoms, in line with a site of Hf along the normal, with 3 S at 2.34 Å and 1 Hf at 3.10 Å. The sheet bends by 0.2 Å across the cell."}]}, {"charge": 1, "method": "HSE06", "net_spin_μB": 0, "structure": "One Al lies 1.74 Å beyond the sheet's outer plane of atoms, in line with a site of S on the sheet's far side along the normal, with 3 S at 2.68 Å.", "Bader_charges_e": ["Al +0.96"], "one_electron_levels_in_the_gap_eV": {"HSE06": ["0.35: filled, 49% on Al, 45% on S, 7% on Hf"], "r²SCAN+rVV10 with spin–orbit coupling": ["0.37 (×2): filled"]}, "charge_correction_eV": 0.54, "nearest_atoms": ["Al 0.00 0.00 3.08", "S -0.01 -2.04 1.34", "S 1.76 1.03 1.34", "S -1.78 1.03 1.34", "Hf 1.84 -1.06 -0.19", "Hf -1.86 -1.06 -0.18", "Hf -0.01 2.14 -0.18"], "next_states_found": [{"higher_by_eV": {"HSE06": 0.04}, "net_spin_μB": 0, "structure": "One Al lies 1.81 Å beyond the sheet's outer plane of atoms, in line with a site of Hf along the normal, with 3 S at 2.72 Å and 1 Hf at 3.51 Å."}]}, {"charge": 0, "method": "HSE06", "net_spin_μB": 1, "structure": "One Al lies 1.70 Å beyond the sheet's outer plane of atoms, in line with a site of S on the sheet's far side along the normal, with 3 S at 2.64 (×2) and 2.66 Å.", "Bader_charges_e": ["Al +0.97"], "electrons_spread_over_the_cell": 1, "one_electron_levels_in_the_gap_eV": {"HSE06": ["0.37: up, filled, 50% on Al, 43% on S, 7% on Hf", "0.37: down, filled, 50% on Al, 43% on S, 7% on Hf"], "r²SCAN+rVV10 with spin–orbit coupling": ["0.39 (×2): filled"]}, "nearest_atoms": ["Al 0.00 0.00 3.04", "S 1.76 1.03 1.36", "S -0.01 -2.04 1.36", "S -1.79 1.03 1.36", "Hf 1.83 -1.06 -0.17", "Hf -0.02 2.14 -0.17", "Hf -1.86 -1.06 -0.17"], "next_states_found": [{"higher_by_eV": {"HSE06": 0.04}, "net_spin_μB": 1, "structure": "One Al lies 1.76 Å beyond the sheet's outer plane of atoms, in line with a site of Hf along the normal, with 3 S at 2.66 and 2.69 (×2) Å and 1 Hf at 3.46 Å."}]}], "lowest_neutral_shapes_of_the_search": [{"method": "r²SCAN+rVV10, roughly, in the small cell", "above_the_lowest_eV": 0.0, "net_spin_μB": 1, "structure": "One Al lies 1.65 Å beyond the sheet's outer plane of atoms, in line with a site of S on the sheet's far side along the normal, with 3 S at 2.59 Å."}, {"method": "r²SCAN+rVV10, roughly, in the small cell", "above_the_lowest_eV": 0.03, "net_spin_μB": 1, "structure": "One Al lies 1.72 Å beyond the sheet's outer plane of atoms, in line with a site of Hf along the normal, with 3 S at 2.61, 2.63 and 2.67 Å and 1 Hf at 3.39 Å."}], "run_times": ["r²SCAN+rVV10 single point in our DFT code (36 atoms): 14 s on 4 vCPUs (AMD EPYC).", "r²SCAN+rVV10 rough relaxations of the search, up to eight in turn, in our DFT code, 14 runs (37 atoms): 99 to 2,775 s each on 4 vCPUs (AMD EPYC, Intel Xeon).", "relaxations with a learned potential, and not DFT (37 atoms): 2 s on one shared H100.", "relaxations with the learned potential PET-MAD, and not DFT (37 atoms): 54 s on 16 vCPUs (Intel Xeon).", "r²SCAN+rVV10 single point in our DFT code, 5 runs (108 to 109 atoms): 43 to 141 s each on 16 vCPUs (AMD EPYC).", "r²SCAN+rVV10 relaxation in our DFT code, 12 runs (109 atoms): 82 to 332 s each on 16 vCPUs (AMD EPYC, Intel Xeon).", "HSE06 single point in our DFT code (108 atoms): 17 s on one H200.", "HSE06 relaxation in our DFT code, 8 runs (109 atoms): 14 to 24 s each on one H200.", "HSE06 relaxation in our DFT code (109 atoms): 24 s on one H100.", "HSE06 search for a lower electronic state in our DFT code, 2 runs (109 atoms): 30 to 47 s each on one H200.", "HSE06 search for a lower electronic state in our DFT code, 3 runs (109 atoms): 1,567 to 3,706 s each on 16 vCPUs (AMD EPYC, AMD EPYC 9755, Intel Xeon).", "r²SCAN+rVV10 search for a lower electronic state in our DFT code, 6 runs (109 atoms): 176 to 1,168 s each on 16 vCPUs (AMD EPYC, Intel Xeon).", "screened hybrid single point in our DFT code (108 atoms): 38 s on one H200.", "screened hybrid single point with a search for a lower electronic state in our DFT code (109 atoms): 91 s on one H200.", "rev-vdW-DF2 single point in our DFT code (108 atoms): 30 s on 16 vCPUs (AMD EPYC).", "rev-vdW-DF2 relaxation with a search for a lower electronic state in our DFT code, 3 runs (109 atoms): 89 to 390 s each on 16 vCPUs (AMD EPYC, Intel Xeon).", "r²SCAN+rVV10 spin–orbit single point in our DFT code (108 atoms): 22 s on one H100.", "r²SCAN+rVV10 spin–orbit single point with a search for a lower electronic state in our DFT code, 3 runs (109 atoms): 19 to 39 s each on one H200.", "r²SCAN+rVV10 single point in our DFT code (192 atoms): 13 s on one H200.", "r²SCAN+rVV10 relaxation in our DFT code, 2 runs (193 atoms): 23 to 29 s each on one H200.", "HSE06 search for a lower electronic state in our DFT code (109 atoms): 43 s on one H100.", "screened hybrid single point with a search for a lower electronic state in our DFT code, 2 runs (109 atoms): 45 to 167 s each on one H100.", "r²SCAN+rVV10 relaxation in our DFT code (193 atoms): 22 s on one H100."]}